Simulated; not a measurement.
{"formula": "AuNpO5", "space_group": "C2/m", "property": "spin–orbit splittings at the band edges", "method": {"name": "r²SCAN with spin–orbit coupling", "program": "dft", "known_error": "In our tests on 11 semiconductors with no atom heavier than tellurium, r²SCAN's split-off energies were typically 5% under the measured ones (in Carrier and Wei, arXiv:cond-mat/0403409), while its gaps are usually too narrow, and its spin splittings have had only one test against measurement (Sakano et al., arXiv:1205.3005)."}, "notes": ["The bands, and so the gap, were made self-consistent with spin–orbit coupling, with no atom moved.", "The crystal has an inversion, which with time reversal keeps every level twofold, so no band's spins are split.", "Coordinates of k are in the reciprocal axes of the conventional cell.", "The remaining notes are on the crystal's structure and ground state.", "Where empty 5f levels set the gap, that in r²SCAN can be far narrower than a hybrid functional's, and we haven't tested it against measurement.", "With spin–orbit coupling a gap in r²SCAN is usually too narrow, so it needn't be nearer the real one than the gap without."], "values": {"r²SCAN_gap_without_the_coupling_eV": 0.71, "r²SCAN_gap_with_the_coupling_eV": 0.52, "valence_top_at": "zone-boundary point k = (0.5, 0.5, 0)", "conduction_bottom_at": "zone-boundary point k = (1, 0, −0.5)", "valence_spin_splitting_meV": 0, "valence_spin_splitting_coefficient_α_eV_Å": 0, "conduction_spin_splitting_meV": 0, "conduction_spin_splitting_coefficient_α_eV_Å": 0}, "structure": {"cell": {"a": 7.314, "b": 7.823, "c": 4.136, "beta": 111.16}, "sites": [["Au", "2a", 0, 0, 0], ["Np", "2b", 0, 0.5, 0], ["O", "2d", 0, 0.5, 0.5], ["O", "4g", 0, 0.2497, 0], ["O", "4i", 0.2089, 0, 0.8051]], "relaxed_in": "r²SCAN", "starting_structure": "a calculated one from the Alexandria database"}, "ground_state": {"method": "r²SCAN", "program": "dft", "energy_above_hull_meV_per_atom": 151, "magnetic_order": "none"}, "notes_on_the_results": {"notes": ["Without the coupling, the conduction edge at the zone-boundary point k = (0.5, 0.5, −0.5) has three levels within 626 meV. With it, the second pair of levels there lies 265 meV higher than the first, and the third 761 meV higher. The closest fit to one threefold level has a split-off energy of 327 meV. That doesn't count as a value, since they may be unrelated f levels of Np.", "Without the coupling, the valence edge isn't a threefold level that lies clear of the other bands, so it gets no split-off energy."]}, "run_times": {"this_property": ["r²SCAN+SOC single point with band energies (7 atoms, 144 k-points, with a search for the band edges over many further k-points): 57 s on 16 vCPUs (Intel Xeon)."]}}